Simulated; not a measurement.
{"formula": "K2NaMoF6", "space_group": "Fm-3m", "property": "relaxed structure and formation energy", "method": {"name": "r²SCAN+U (U = 2.7 eV on Mo)", "program": "our DFT code", "known_error": "On oxides and halides with a U in our tests, it missed measured formation enthalpies by 0.03 eV per atom and volumes by 1% on average. Its competing phases and elements may have used one too. Put on one zero, their energies agreed within 0.13 meV per atom in nine of ten, but about one magnetic run in fifty ended in another state."}, "notes": ["A learned potential took the relaxation's first steps, and DFT finished it. No distortion of lower symmetry was looked for, except any that an order of spins or orbitals brings, so the crystal may be unstable against one.", "The hull is built from a list of measured and predicted phases of these elements, in the same method. Most of those were relaxed by a learned potential and then loosely by DFT, which in a few left the potential's cell as it was.", "The energies of the metals with a U, and of O₂, F₂ and Cl₂, each have a shift that is fitted to measured formation enthalpies.", "In our tests on fluorides of Cr and Co, the method favoured the metal's higher valence by about 0.2 eV per metal atom, which bears on the energy above the hull.", "The formation energy is relative to bcc K, bcc Na, Mo's fitted energy and F₂'s fitted energy.", "A real form can lie above another if it is made at high pressure or temperature. DFT can also misrank two forms, as r²SCAN puts rutile above anatase, and hcp Co above bcc.", "The gap in r²SCAN+U may be too narrow, but a U on Mo or W can also open a gap in a crystal that is really a metal.", "r²SCAN+U can choose the wrong magnetic order, or give one to a crystal that really has none."], "caution": "Some of these results are doubtful; see the notes after them.", "structure": {"cell": {"a": 8.498}, "sites": [["K", "8c", 0.25, 0.25, 0.25], ["Na", "4a", 0, 0, 0], ["Mo", "4b", 0.5, 0.5, 0.5], ["F", "24e", 0.2585, 0, 0]], "relaxed_in": "r²SCAN+U (U = 2.7 eV on Mo)", "before_relaxation": {"source": "a measured one from the Crystallography Open Database", "space_group": "Fm-3m", "cell": {"a": 8.501}, "sites": [["K", "8c", 0.25, 0.25, 0.25], ["Na", "4a", 0, 0, 0], ["Mo", "4b", 0.5, 0.5, 0.5], ["F", "24e", 0.26, 0, 0]]}}, "values": {"formation_energy_eV_per_atom": -3.009, "energy_above_hull_meV_per_atom": 8, "band_gap_eV": 4.31, "gap_is_direct": false, "least_direct_gap_eV": 4.51, "density_g_per_cm3": 3.37, "volume_Å3_per_atom": 15.34, "magnetic_order": "ferromagnetic", "kind_of_order_is_decided_in_this_method": false, "net_moment_μB_per_formula_unit": 3.0, "dimensions_of_bonding": 3, "is_polar": false, "nearest_neighbours_Å": {"Mo–F": 2.05, "Na–F": 2.2, "K–F": 3.01}, "neighbours": {"K": "12 F at 3.01 Å [KF₁₂ cuboctahedron]", "Na": "6 F at 2.20 Å [NaF₆ octahedron]", "Mo": "6 F at 2.05 Å [MoF₆ octahedron]", "F": "1 Mo at 2.05 Å, 1 Na at 2.20 Å and 4 K at 3.01 Å"}, "shortest_distances_of_other_pairs_Å": {"K–Na": 3.68, "K–Mo": 3.68}, "lowest_mixture_of_other_formulas": [{"formula": "K3MoF6", "space_group": "P2_1/c", "share_of_atoms": 0.667, "formation_energy_eV_per_atom": -3.003, "structure_is_from": "our own calculations"}, {"formula": "Na3MoF6", "space_group": "P2_1/c", "share_of_atoms": 0.333, "formation_energy_eV_per_atom": -2.955, "structure_is_by_analogy": true}], "energy_above_that_mixture_meV_per_atom": -22}, "measured": ["Measured at an unlisted temperature: a = 8.501 Å (Hoppe and Lehr, Zeitschrift für anorganische und allgemeine Chemie 416, 240, 1975; COD 1527543). The relaxed volume is 0.1% smaller. In the measured cell, the relaxed fractional coordinates put every atom within 0.02 Å of its measured place.", "Measured: density 3.2 g/cm³ (elpasolite, powder).", "Measured: volume 15.36 Å³/atom (diffraction)."], "repeats": [{"of": "relaxation and ground state", "report": ["VASP relaxed K₂NaMoF₆ again in r²SCAN+U, from our DFT code's structure but with its own starting spins, with VASP's own PAW files. Our DFT code's values are in brackets.", "It has space group Fm-3m, with a = 8.489 Å (8.498 Å), and no atom shifted by more than 0.002 Å within the cell.", "Formation energy: −2.965 eV per atom (−3.009).", "Volume: 15.29 Å³ per atom (15.34).", "Gap: 3.82 eV (4.31).", "Net moment: 3.00 μB per formula unit (3.00).", "Largest site moment: 1.75 μB (1.72).", "VASP's U acts within its atomic spheres, on other orbitals than our DFT code's, so the codes differ more than they would without a U. VASP's fitted energies for Mo and F were matched to our DFT code's results, so the formation energies agree partly by construction.", "Magnetism: undecided, since the lowest states are too close to rank with confidence. One has opposed spins and no net moment, and the results here are for another, which is ferromagnetic, with a net moment of 3.00 μB per formula unit (μ₀M = 0.229 T). The moments within atomic spheres, whose radii are about 0.4 of each atom's shortest bond and so grow with it, are Mo 1.75, F 0.04 μB.", "No state is clearly lower than this one, of those found from five collinear starts. On the structure relaxed from parallel spins, rougher runs with fewer k-points give the states these energies in meV per Mo, by the share of Mo–Mo pairs that are opposed: 1/4 at 6.00 Å, −2.2; half at 6.00 Å, −0.9; parallel, 0; 2/3 at 6.00 Å, +19.0. With the full k-points, and relaxed only where that promised a gain, the best other state lies 0.5 meV per Mo lower. That is within these runs' error, and here parallel spins are shown. The gap depends on the order: in r²SCAN+U and on the same k-points, the other state, with opposed spins and no net moment, has a gap that is 0.12 eV wider. The list leaves out the state without moments, which lies at +3454."], "run_times": {"this_calculation": ["The learned potential PET-OMat, finite-difference Hessian to precondition DFT's relaxation (10 atoms): 10 s on 4 vCPUs (AMD EPYC)."]}}], "notes_on_the_results": {"notes": ["Another state ties with parallel spins, which are shown by convention.", "The lowest orders that were compared lie within 1 meV per magnetic atom of each other, so in this method the crystal would order only below about 10 K, if at all, unless other pairs of spins couple more strongly.", "The crystal lies 8 meV per atom above another structure of this formula, one from Alexandria in space group P2_1/c. That structure has a formation energy of −3.018 eV per atom and 15.2 Å³ per atom, and is listed with 20 atoms in its primitive cell. On its own mesh of k-points, that structure's gap is 4.5 eV in r²SCAN+U (a full calculation may find another magnetic order, and a gap that differs by about 1 eV).", "The relaxed crystal is itself among the listed phases, one from the Materials Project, and the Materials Project or the COD lists a sample in its space group.", "The magnetic order is undecided, since the lowest states are too close to rank with confidence.", "The gap depends on the order: in r²SCAN+U and on the same k-points, another state, with opposed spins and no net moment, has a gap that is 0.11 eV wider.", "Occupations of the d shells' natural orbitals, out of 1 for each spin, with U = 2.7 eV on Mo: Mo, majority 0.99 × 3, 0.23 × 2 and minority 0.21 × 2, 0.10 × 3.", "The band gap is indirect, from X to Γ. Both edges of the gap belong to the majority spin. The least direct gap within one spin lies at Γ."]}, "run_times": {"relaxation_and_ground_state": ["Our DFT code, r²SCAN+U single point, 6 runs (spin-polarised): from 5 s (10 atoms, 4×4×4 k-mesh) to 13 s (20 atoms, 108 k-points) on 4 vCPUs, summing to 48 s.", "Our DFT code, r²SCAN+U relaxation (10 atoms, 4×4×4 k-mesh, spin-polarised, 5 steps): 6 s on 4 vCPUs (AMD EPYC 9R45).", "Our DFT code, r²SCAN+U single point (10 atoms, 4×4×4 k-mesh, light settings): 2 s on 4 vCPUs (AMD EPYC 9R45).", "Our DFT code, r²SCAN+U single point with band energies, 3 runs (10 atoms, 6×6×6 k-mesh, spin-polarised): from 6 s to 11 s (both of those: bands at 15 k-points) on 4 vCPUs (Intel Xeon), summing to 28 s.", "Together these used 5.6 vCPU-minutes."]}}